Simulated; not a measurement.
{"formula": "C16H19ClO2S", "space_group": "P-1", "property": "electric field gradients and quadrupole couplings", "method": {"name": "r²SCAN+rVV10", "program": "dft", "known_error": "In our tests on 74 crystals, 83 quadrupole couplings of various elements lay typically 10% from the measured ones, and within 25% four times in five, though small ones can be far off."}, "notes": ["The gradients are for atoms at rest. Vzz is the tensor's principal value of largest size. A coupling is the size of eQVzz/h, for the isotope's tabulated quadrupole moment Q (Stone, IAEA, INDC(NDS)-0833, 2021). A site's number counts its element's sites in the structure's order.", "Our tests had no ²H. Where water or a CH₃, NH₃ or NH₄ group turns, a measured coupling is an average, and can be far smaller.", "The remaining notes are on the crystal's structure and ground state.", "In a crystal of molecules, the gap in r²SCAN+rVV10 was typically 35 to 45% narrower than by G₀W₀ in our tests."], "caution": "Some of these results are doubtful; see the notes after them.", "values": {"sites": {"C1": {"Vzz_1e21_V_per_m2": -3.34, "asymmetry": 0.88}, "C2": {"Vzz_1e21_V_per_m2": 1.09, "asymmetry": 0.09}, "C3": {"Vzz_1e21_V_per_m2": -0.52, "asymmetry": 0.92}, "C4": {"Vzz_1e21_V_per_m2": 1.68, "asymmetry": 0.25}, "C5": {"Vzz_1e21_V_per_m2": 1.94, "asymmetry": 0.34}, "C6": {"Vzz_1e21_V_per_m2": -0.38, "asymmetry": 0.17}, "C7": {"Vzz_1e21_V_per_m2": -0.57, "asymmetry": 0.91}, "C8": {"Vzz_1e21_V_per_m2": 0.77, "asymmetry": 0.85}, "C9": {"Vzz_1e21_V_per_m2": 2.22, "asymmetry": 0.14}, "C10": {"Vzz_1e21_V_per_m2": -3.57, "asymmetry": 0.52}, "C11": {"Vzz_1e21_V_per_m2": 2.43, "asymmetry": 0.19}, "C12": {"Vzz_1e21_V_per_m2": 1.96, "asymmetry": 0.57}, "C13": {"Vzz_1e21_V_per_m2": 0.77, "asymmetry": 0.79}, "C14": {"Vzz_1e21_V_per_m2": -3.24, "asymmetry": 0.94}, "C15": {"Vzz_1e21_V_per_m2": 0.91, "asymmetry": 0.27}, "C16": {"Vzz_1e21_V_per_m2": 0.95, "asymmetry": 0.96}, "H1": {"Vzz_1e21_V_per_m2": 2.89, "asymmetry": 0.08, "isotope": "2H", "quadrupole_coupling_size_MHz": 0.199, "highest_NQR_line_MHz": 0.154}, "H2": {"Vzz_1e21_V_per_m2": 2.77, "asymmetry": 0.03, "isotope": "2H", "quadrupole_coupling_size_MHz": 0.191, "highest_NQR_line_MHz": 0.145}, "H3": {"Vzz_1e21_V_per_m2": 2.81, "asymmetry": 0.05, "isotope": "2H", "quadrupole_coupling_size_MHz": 0.194, "highest_NQR_line_MHz": 0.148}, "H4": {"Vzz_1e21_V_per_m2": 2.9, "asymmetry": 0.06, "isotope": "2H", "quadrupole_coupling_size_MHz": 0.201, "highest_NQR_line_MHz": 0.153}, "H5": {"Vzz_1e21_V_per_m2": 2.77, "asymmetry": 0.03, "isotope": "2H", "quadrupole_coupling_size_MHz": 0.191, "highest_NQR_line_MHz": 0.145}, "H6": {"Vzz_1e21_V_per_m2": 2.7, "asymmetry": 0.03, "isotope": "2H", "quadrupole_coupling_size_MHz": 0.187, "highest_NQR_line_MHz": 0.141}, "H7": {"Vzz_1e21_V_per_m2": 2.66, "asymmetry": 0.02, "isotope": "2H", "quadrupole_coupling_size_MHz": 0.184, "highest_NQR_line_MHz": 0.138}, "H8": {"Vzz_1e21_V_per_m2": 2.79, "asymmetry": 0.02, "isotope": "2H", "quadrupole_coupling_size_MHz": 0.193, "highest_NQR_line_MHz": 0.146}, "H9": {"Vzz_1e21_V_per_m2": 2.77, "asymmetry": 0.03, "isotope": "2H", "quadrupole_coupling_size_MHz": 0.192, "highest_NQR_line_MHz": 0.145}, "H10": {"Vzz_1e21_V_per_m2": 2.53, "asymmetry": 0.03, "isotope": "2H", "quadrupole_coupling_size_MHz": 0.175, "highest_NQR_line_MHz": 0.132}, "H11": {"Vzz_1e21_V_per_m2": 2.66, "asymmetry": 0.04, "isotope": "2H", "quadrupole_coupling_size_MHz": 0.184, "highest_NQR_line_MHz": 0.139}, "H12": {"Vzz_1e21_V_per_m2": 2.75, "asymmetry": 0.02, "isotope": "2H", "quadrupole_coupling_size_MHz": 0.19, "highest_NQR_line_MHz": 0.143}, "H13": {"Vzz_1e21_V_per_m2": 2.81, "asymmetry": 0.04, "isotope": "2H", "quadrupole_coupling_size_MHz": 0.194, "highest_NQR_line_MHz": 0.148}, "H14": {"Vzz_1e21_V_per_m2": 2.72, "asymmetry": 0.03, "isotope": "2H", "quadrupole_coupling_size_MHz": 0.188, "highest_NQR_line_MHz": 0.142}, "H15": {"Vzz_1e21_V_per_m2": 2.73, "asymmetry": 0.02, "isotope": "2H", "quadrupole_coupling_size_MHz": 0.188, "highest_NQR_line_MHz": 0.142}, "H16": {"Vzz_1e21_V_per_m2": 2.78, "asymmetry": 0.03, "isotope": "2H", "quadrupole_coupling_size_MHz": 0.192, "highest_NQR_line_MHz": 0.146}, "H17": {"Vzz_1e21_V_per_m2": 2.7, "asymmetry": 0.02, "isotope": "2H", "quadrupole_coupling_size_MHz": 0.187, "highest_NQR_line_MHz": 0.141}, "H18": {"Vzz_1e21_V_per_m2": 2.75, "asymmetry": 0.04, "isotope": "2H", "quadrupole_coupling_size_MHz": 0.19, "highest_NQR_line_MHz": 0.144}, "H19": {"Vzz_1e21_V_per_m2": 2.69, "asymmetry": 0.01, "isotope": "2H", "quadrupole_coupling_size_MHz": 0.186, "highest_NQR_line_MHz": 0.14}, "O1": {"Vzz_1e21_V_per_m2": 16.7, "asymmetry": 0.3, "isotope": "17O", "quadrupole_coupling_size_MHz": 10.3, "highest_NQR_line_MHz": 3.05}, "O2": {"Vzz_1e21_V_per_m2": 14.2, "asymmetry": 0.31, "isotope": "17O", "quadrupole_coupling_size_MHz": 8.76, "highest_NQR_line_MHz": 2.58}, "S": {"Vzz_1e21_V_per_m2": -19.2, "asymmetry": 0.34, "isotope": "33S", "quadrupole_coupling_size_MHz": 32.2, "highest_NQR_line_MHz": 16.4}, "Cl": {"Vzz_1e21_V_per_m2": 34.9, "asymmetry": 0.08, "Vzz_axis": "towards a neighbouring C", "isotope": "35Cl", "quadrupole_coupling_size_MHz": 68.9, "highest_NQR_line_MHz": 34.5}}}, "structure": {"cell": {"a": 5.741, "b": 11.396, "c": 12.201, "alpha": 68.21, "beta": 77.19, "gamma": 83.37}, "sites": [["C", "2i", 0.0044, 0.3381, 0.3406], ["C", "2i", 0.0702, 0.6457, 0.0079], ["C", "2i", 0.0752, 0.1888, 0.7661], ["C", "2i", 0.0962, 0.4484, 0.3372], ["C", "2i", 0.1228, 0.2645, 0.2757], ["C", "2i", 0.171, 0.2143, 0.6329], ["C", "2i", 0.2145, 0.0915, 0.6073], ["C", "2i", 0.2448, 0.0992, 0.8428], ["C", "2i", 0.2835, 0.9764, 0.8172], ["C", "2i", 0.2994, 0.6509, 0.9238], ["C", "2i", 0.3164, 0.4914, 0.2652], ["C", "2i", 0.3431, 0.307, 0.2023], ["C", "2i", 0.3814, 0.999, 0.6846], ["C", "2i", 0.4299, 0.4186, 0.1983], ["C", "2i", 0.4285, 0.606, 0.2594], ["C", "2i", 0.4758, 0.7364, 0.8776], ["H", "2i", -0.0049, 0.5002, 0.3921], ["H", "2i", 0.0801, 0.3425, 0.0372], ["H", "2i", 0.0564, 0.7219, 0.0429], ["H", "2i", 0.0494, 0.1787, 0.2814], ["H", "2i", 0.053, 0.5553, 0.0829], ["H", "2i", 0.0423, 0.0477, 0.6269], ["H", "2i", 0.0999, 0.8538, 0.2066], ["H", "2i", 0.0467, 0.2771, 0.579], ["H", "2i", 0.05, 0.278, 0.7825], ["H", "2i", 0.1152, 0.9266, 0.8482], ["H", "2i", 0.1759, 0.0797, 0.9388], ["H", "2i", 0.2898, 0.1104, 0.512], ["H", "2i", 0.3262, 0.6453, 0.3252], ["H", "2i", 0.3389, 0.2639, 0.6055], ["H", "2i", 0.4017, 0.9098, 0.6685], ["H", "2i", 0.3895, 0.4175, 0.7237], ["H", "2i", 0.4182, 0.1426, 0.8205], ["H", "2i", 0.4413, 0.6794, 0.1699], ["H", "2i", 0.4406, 0.9617, 0.3404], ["O", "2i", 0.2744, 0.0804, 0.1312], ["O", "2i", 0.3533, 0.5558, 0.8781], ["S", "2i", 0.4772, 0.8714, 0.9162], ["Cl", "2i", 0.2717, 0.71, 0.5668]], "relaxed_in": "r²SCAN+rVV10", "starting_structure": "a measured one from the Crystallography Open Database"}, "ground_state": {"method": "r²SCAN+rVV10", "program": "dft", "energy_above_hull_meV_per_atom": 162, "magnetic_order": "none"}, "notes_on_the_results": {"notes": ["By Löwdin's projections, Cl's p orbital along the axis of Vzz holds 1.28 electrons, and the two across it 1.94 each on average. These counts move charge from anions to cations, so they compare only between sites with like neighbours, and to about 0.03 electron. In our tests such counts followed large changes of a gradient, but not always those of about 10%.", "Where the asymmetry is near 1, Vzz's sign and axis say little."]}, "run_times": {"this_property": ["r²SCAN+rVV10 single point with electric field gradients (78 atoms, 60 k-points): 25 s on 16 vCPUs (AMD EPYC).", "r²SCAN+rVV10 single point (78 atoms, 60 k-points): 44 s on 16 vCPUs (AMD EPYC).", "Together these used 18 vCPU-minutes."]}}